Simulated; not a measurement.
{"formula": "TbCrTeO6", "space_group": "P-31c", "property": "lattice thermal conductivity", "of": {"temperature_K": 600}, "method": {"name": "the phonons' Boltzmann equation with three-phonon, four-phonon and isotope scattering but none by spins, and wave-like tunnelling between branches, on forces from r²SCAN+U", "program": "Our DFT code, phono3py 4.13 and FourPhonon 1.3, with our own scripts for the force constants", "known_error": "In our test of r²SCAN near 300 K on 44 crystals that are bonded in three dimensions, it lay typically 13% above single crystals' measured values and 50% above polycrystals', and one in ten was off by a factor of 2. None of those was a metal or a magnet, or held hydrogen."}, "notes": ["The crystal is taken as perfectly ordered, and any mixing of its elements on one kind of site, as in a solid solution, would usually lower the conductivity, and greatly if their masses differ widely.", "The conductivity is a mean over directions, for the perfect lattice as it is at 0 K, whether or not that survives to this temperature.", "The force constants were fitted to the forces in 40 randomly displaced supercells, with Born charges found by perturbation theory in our DFT code with PBEsol+U, on the crystal as relaxed in that, with a U of 2.8 eV on Cr.", "The strongest bonds set the cubic forces' share, which says little of a loosely held atom.", "The carriers' medians are weighted by the heat that each mode carries, and that of the free path needn't be the product of the other two. These medians follow whichever modes still carry the heat, so more scattering can raise them.", "Branches are counted from the lowest at each wavevector.", "The phonons' mesh has 405 wavevectors, and a listed mode's share of the heat is that of all its equivalent wavevectors together. The modes nearest Γ also stand for the longer waves that the mesh misses, so their shares, and those of the lowest frequencies, depend on the mesh.", "Tunnelling between branches is in the conductivity, and is left out of the shares of the heat and of the medians.", "The 4f levels of Tb, which scatter phonons and hold heat in a real crystal, are left out.", "The heat capacity and the diffusivity too are the vibrations' alone.", "Wavevectors q are in the reciprocal axes of the conventional cell.", "Our tests of these vibrations against measurement had no crystal with a partly filled 4f shell in the core.", "The values leave out spin–orbit coupling.", "The remaining notes are on the crystal's structure and ground state.", "Tb is calculated as trivalent, with its 4f electrons held in the core, so their moment and levels are left out. Its PAW file is pslibrary's, regenerated with an added f projector that was set by agreement with VASP.", "Tb's filled 4f level can really lie above the anions' bands, and narrow the gap greatly.", "In our tests on oxides, the gap in r²SCAN with a U missed measured ones by 0.5 eV on average, and was about as often too wide as too narrow.", "The ground state's values with spin–orbit coupling are our DFT code's without it, plus the changes that VASP finds in r²SCAN+U, since our DFT code can't add it with our PAW files that hold 4f electrons in the core.", "r²SCAN+U can choose the wrong magnetic order, or give one to a crystal that really has none."], "caution": "The crystal's structure or ground state is in some doubt; see the notes after the results.", "values": {"conductivity_W_per_m_K": 5.4, "conductivity_by_axis_W_per_m_K": {"a": 5.7, "b": 5.7, "c": 4.7}, "isotopically_pure_conductivity_W_per_m_K": 5.4, "conductivity_in_100_nm_grains_W_per_m_K": 4.1, "conductivity_by_axis_within_one_100_nm_grain_W_per_m_K": {"a": 4.5, "b": 4.5, "c": 3.5}, "frequency_below_which_heat_is_carried_in_100_nm_grains_cm-1": {"50%": 85, "90%": 327}, "percent_of_heat_by_the_lowest_three_branches_in_100_nm_grains": 53, "lattice_thermal_diffusivity_mm2_per_s": 1.8, "isochoric_heat_capacity_MJ_per_m3_K": 3.06, "heat_carriers": {"median_free_path_nm": 20, "median_speed_km_per_s": 2.9, "median_lifetime_ps": 6.9, "percent_of_heat_capacity_that_carries_half_the_heat": 1.2}, "frequency_below_which_heat_is_carried_cm-1": {"50%": 73, "90%": 267}, "percent_of_heat_by_frequency_cm-1": {"0 to 50": 22, "50 to 100": 48, "100 to 150": 12, "150 to 200": 5, "200 to 250": 2, "250 to 300": 2, "300 to 350": 5, "over 350": 5}, "percent_of_heat_by_branch": {"1": 21, "2": 18, "3": 23, "4": 7, "5": 6, "6": 2, "7 to 54": 24}, "modes_that_carry_the_most_heat": [{"branch": 3, "at": "q = (1/9, 0, 0)", "equivalent_wavevectors": 6, "frequency_cm-1": 56, "speed_km_per_s": 6.4, "lifetime_ps": 17, "percent_of_heat": 7.2}, {"branch": 3, "at": "q = (1/9, 0, 1/5)", "equivalent_wavevectors": 12, "frequency_cm-1": 69, "speed_km_per_s": 6.1, "lifetime_ps": 8.9, "percent_of_heat": 5.6}, {"branch": 1, "at": "q = (1/9, 0, 1/5)", "equivalent_wavevectors": 12, "frequency_cm-1": 34, "speed_km_per_s": 3.1, "lifetime_ps": 32, "percent_of_heat": 5.4}, {"branch": 3, "at": "q = (0, 0, 1/5)", "equivalent_wavevectors": 2, "frequency_cm-1": 38, "speed_km_per_s": 5.5, "lifetime_ps": 44, "percent_of_heat": 4.0}, {"branch": 2, "at": "q = (1/9, 0, 1/5)", "equivalent_wavevectors": 12, "frequency_cm-1": 37, "speed_km_per_s": 3.7, "lifetime_ps": 14, "percent_of_heat": 3.2}, {"branch": 1, "at": "q = (1/9, 0, 0)", "equivalent_wavevectors": 6, "frequency_cm-1": 25, "speed_km_per_s": 2.9, "lifetime_ps": 26, "percent_of_heat": 2.3}, {"branch": 5, "at": "q = (1/9, 0, 2/5)", "equivalent_wavevectors": 12, "frequency_cm-1": 92, "speed_km_per_s": 5.1, "lifetime_ps": 5.2, "percent_of_heat": 1.9}, {"branch": 2, "at": "q = (1/9, 0, 0)", "equivalent_wavevectors": 6, "frequency_cm-1": 34, "speed_km_per_s": 4.0, "lifetime_ps": 11, "percent_of_heat": 1.8}], "heat_capacity_weighted_anharmonic_linewidth_percent_of_frequency": 1.8, "cubic_forces_at_classical_thermal_displacements_percent_of_harmonic": 19, "four_phonon_percent_of_heat_carrying_phonons_scattering": 8, "tunnelling_percent_of_conductivity": 8}, "structure": {"cell": {"a": 5.125, "c": 9.782}, "sites": [["Tb", "2b", 0, 0, 0], ["Cr", "2c", "1/3", "2/3", 0.25], ["Te", "2d", "2/3", "1/3", 0.25], ["O", "12i", 0.009, 0.3665, 0.6407]], "relaxed_in": "r²SCAN+U (U = 1 eV on Cr)", "starting_structure": "a calculated one from the Materials Project"}, "ground_state": {"method": "r²SCAN+U", "program": "our DFT code", "energy_above_hull_meV_per_atom": 0, "magnetic_order_without_4f_moments": "antiferromagnetic"}, "notes_on_the_results": {"notes": ["The forces are those of the antiferromagnetic state that was calculated, at 0 K. Its spins then have less symmetry than the crystal, so the fit averages the force constants over their domains, and misses the harmonic forces by 0.9%. Heat that the spins carry is left out, and so is their scattering of phonons. That scattering would lower the lattice's part, above all where the spins are disordered. In our test at 300 K, MnF₂, MnO and MnTe, and NiO and Fe₂O₃ with a U, came out at 0.7 to 1.4 times their measured conductivities, but Cr₂O₃ at 3.4 times.", "The conductivity would be 9% higher without four-phonon scattering, and 1% higher in the relaxation-time approximation.", "Our own correction for the longest sound waves, which phono3py's mesh samples poorly, gives 12% of the conductivity.", "The grains' walls are taken to scatter every phonon. The conductivity in grains includes 0.42 W/(m K) of tunnelling, which was calculated again with the walls' scattering added to the modes' widths. The values by axis within one grain include tunnelling.", "Tunnelling isn't calculated again for the mean values without four-phonon scattering and with one isotope of each element, but is held at 0.42 W/(m K).", "By the fitted force constants, the lowest optical mode at Γ is 106 cm⁻¹, moving the atoms mostly perpendicular to c, with 99% of its kinetic energy on Tb; and the lowest mode of the waves that double the cell, at M, is 52 cm⁻¹, moving the atoms mostly perpendicular to c, with 64% of its kinetic energy on Tb, 19% on Te and 11% on O. A mode can be low because its atoms are heavy, so these shares needn't show which atom is held most loosely.", "A separate calculation of its harmonic spectrum, by frozen waves, found no imaginary mode at its own wavevectors.", "The remaining notes are on the crystal's structure and ground state.", "Learned potentials relaxed some other structures of this formula and put them higher, and DFT didn't calculate them, so one may still be lower."]}, "run_times": {"this_property": ["Drawing of randomly displaced supercells: 3 s on 4 vCPUs (AMD EPYC).", "Our DFT code, r²SCAN+U single point, 44 runs (spin-polarised): from 17 s (180 atoms, 1 k-point) to 1.8 min (180 atoms, 4 k-points) on 16 vCPUs (AMD EPYC), summing to 39 min.", "Our DFT code, PBEsol+U single point (36 atoms, 24 k-points, spin-polarised): 56 s on 4 vCPUs (AMD EPYC).", "Our DFT code, PBEsol+U single point (36 atoms, 90 k-points, spin-polarised): 47 s on 16 vCPUs (AMD EPYC).", "Our DFT code, PBEsol+U relaxation (36 atoms, 24 k-points, spin-polarised, 5 steps): 78 s on 16 vCPUs (AMD EPYC).", "Our DFT code, PBEsol+U single point with band energies, 2 runs (36 atoms, 90 k-points, spin-polarised): 36 s (bands at 47 k-points) and 43 s (bands at 10 k-points) on 16 vCPUs (AMD EPYC).", "Our DFT code, PBEsol+U DFPT permittivity and Born charges with their ground state (36 atoms, 45 k-points, 96-point k-mesh for the field's response in a reduced basis, spin-polarised): 11 min on 16 vCPUs (AMD EPYC).", "phono3py and FourPhonon, phonon Boltzmann transport with three-phonon scattering and randomly sampled four-phonon processes, after a fit of force constants to given forces (18 atoms, 405 three-phonon q-points): 4.0 min on 16 vCPUs (AMD EPYC).", "Together these used 15 vCPU-hours."]}}